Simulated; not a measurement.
{"formula": "LaRu2B2", "space_group": "Fddd", "property": "electric field gradients and quadrupole couplings", "method": {"name": "r²SCAN", "program": "dft", "known_error": "In our tests on 74 crystals, 83 quadrupole couplings of various elements lay typically 10% from the measured ones, and within 25% four times in five, though small ones can be far off."}, "notes": ["The gradients are for atoms at rest. Vzz is the tensor's principal value of largest size. A coupling is the size of eQVzz/h, for the isotope's tabulated quadrupole moment Q (Stone, IAEA, INDC(NDS)-0833, 2021)."], "caution": "Some of these results are doubtful; see the notes after them.", "structure": {"origin_choice": 2, "cell": {"a": 6.502, "b": 9.17, "c": 10.144}, "sites": [["La", "8a", 0.125, 0.125, 0.125], ["Ru", "16g", 0.125, 0.125, 0.4883], ["B", "16f", 0.125, 0.4471, 0.125]], "relaxed_in": "r²SCAN", "starting_structure": "a calculated one from the Open Quantum Materials Database"}, "values": {"sites": {"La": {"Vzz_1e21_V_per_m2": 2.89, "asymmetry": 0.54, "isotope": "139La", "quadrupole_coupling_size_MHz": 14.4, "highest_NQR_line_MHz": 2.99}, "Ru": {"Vzz_1e21_V_per_m2": 13.4, "asymmetry": 0.51, "isotope": "101Ru", "quadrupole_coupling_size_MHz": 149, "highest_NQR_line_MHz": 42.7}, "B": {"Vzz_1e21_V_per_m2": -1.06, "asymmetry": 0.78, "Vzz_axis": "at 20° to its shortest bond (to Ru)", "isotope": "11B", "quadrupole_coupling_size_MHz": 1.04, "highest_NQR_line_MHz": 0.572}}}, "ground_state": {"method": "r²SCAN", "program": "dft", "energy_above_hull_meV_per_atom": 0, "magnetic_order": "none"}, "notes_on_the_results": {"notes": ["By Löwdin's projections, B's p orbital along the axis of Vzz holds 0.91 electrons, and the two across it 0.78 each on average. These counts move charge from anions to cations, so they compare only between sites with like neighbours, and to about 0.03 electron. So small an imbalance says little about the gradient.", "At La and Ru, a coarser mesh of k-points may change the gradient by up to a quarter, or by 0.04 × 10²¹ V/m² where it is small."]}, "run_times": {"this_property": ["r²SCAN single point with electric field gradients, 2 runs (10 atoms): 6 s (1,372 k-points) and 17 s (2,592 k-points) on 16 vCPUs.", "r²SCAN single point (10 atoms, 576 k-points): 14 s on 4 vCPUs (AMD EPYC).", "Together these used 7.1 vCPU-minutes."]}}